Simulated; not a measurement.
{"formula": "C22H23ClN2O3", "space_group": "P1", "property": "relaxed structure and formation energy", "method": {"name": "r²SCAN+rVV10", "program": "dft", "known_error": "On molecular and organic crystals with hydrogen in our tests, none with a Hubbard U, it put 14 formation energies 0.1 eV per atom below their measured enthalpies, and made volumes 5% too small, on average. Its competing phases and elements may have used any of our builds. Put on one zero, their energies agreed within 0.13 meV per atom in nine of ten, but about one magnetic run in fifty ended in another state."}, "notes": ["The hull is built from a list of measured and predicted phases of these elements, in the same method. Most of those were relaxed by a learned potential and then loosely by DFT, which in a few left the potential's cell as it was.", "The formation energy leaves out zero-point energy, which matters with so much hydrogen.", "The cohesive energy is relative to free atoms, and not to free molecules.", "An organic compound can lie far above the hull and still keep, since its bonds change only over high barriers.", "The groups are judged by their atoms' distances, and leave out bonds to metals.", "A label such as C1 counts that element's sites, in the structure's order.", "The formation energy is relative to graphite, H₂ molecules, O₂ molecules, N₂ molecules and Cl₂ molecules.", "Our list of phases has no other structure of this formula, so none was compared.", "In a crystal of molecules, the gap in r²SCAN+rVV10 was typically 35 to 45% narrower than by G₀W₀ in our tests."], "structure": {"cell": {"a": 6.562, "b": 7.832, "c": 9.121, "alpha": 95.09, "beta": 106.12, "gamma": 93.61}, "sites": [["C", "1a", 0, 0, 0], ["C", "1a", 0.0177, 0.5258, 0.1337], ["C", "1a", 0.1408, 0.2016, 0.2925], ["C", "1a", 0.2012, 0.2691, 0.1536], ["C", "1a", 0.2078, 0.0992, 0.0465], ["C", "1a", 0.2308, 0.9192, 0.4048], ["C", "1a", 0.2588, 0.6804, 0.8206], ["C", "1a", 0.2912, 0.3387, 0.5337], ["C", "1a", 0.3174, 0.0951, 0.3751], ["C", "1a", 0.3488, 0.4597, 0.6627], ["C", "1a", 0.3879, 0.9903, 0.1283], ["C", "1a", 0.4243, 0.3553, 0.2036], ["C", "1a", 0.4187, 0.2096, 0.5196], ["C", "1a", 0.4071, 0.8118, 0.4807], ["C", "1a", 0.4924, 0.0789, 0.292], ["C", "1a", 0.5542, 0.4557, 0.762], ["C", "1a", 0.5727, 0.2582, 0.2741], ["C", "1a", 0.6259, 0.2088, 0.6094], ["C", "1a", 0.664, 0.9819, 0.3945], ["C", "1a", 0.6931, 0.3375, 0.7333], ["C", "1a", 0.7322, 0.6964, 0.4713], ["C", "1a", 0.7676, 0.0883, 0.5551], ["H", "1a", -0.0155, 0.129, 0.2498], ["H", "1a", 0.1211, 0.7523, 0.8167], ["H", "1a", 0.1691, 0.5914, 0.2058], ["H", "1a", 0.1277, 0.9391, 0.4794], ["H", "1a", 0.1316, 0.8504, 0.2961], ["H", "1a", 0.2865, 0.6026, 0.9173], ["H", "1a", 0.3232, 0.8595, 0.1316], ["H", "1a", 0.3995, 0.7695, 0.8337], ["H", "1a", 0.3409, 0.6799, 0.4772], ["H", "1a", 0.4564, 0.4861, 0.1805], ["H", "1a", 0.474, 0.861, 0.6034], ["H", "1a", 0.5043, 0.9828, 0.0634], ["H", "1a", 0.6092, 0.5511, 0.8612], ["H", "1a", 0.6565, 0.5672, 0.4662], ["H", "1a", 0.7405, 0.303, 0.3178], ["H", "1a", 0.7894, 0.9634, 0.3383], ["H", "1a", 0.8258, -0.0013, 0.6395], ["H", "1a", 0.8541, 0.3467, 0.8088], ["H", "1a", 0.8526, 0.6897, 0.4095], ["H", "1a", 0.8139, 0.7385, 0.5932], ["H", "1a", 0.9102, 0.1657, 0.5507], ["H", "1a", 0.9082, 0.5136, 0.204], ["H", "1a", 0.9511, 0.6013, 0.0399], ["O", "1a", 0.0467, 0.3622, 0.0648], ["O", "1a", 0.1193, 0.338, 0.4059], ["O", "1a", 0.2058, 0.5724, 0.6793], ["N", "1a", 0.5719, 0.808, 0.4017], ["N", "1a", 0.8381, 0.9176, 0.9664], ["Cl", "1a", 0.2531, 0.1617, 0.8711]], "relaxed_in": "r²SCAN+rVV10", "before_relaxation": {"source": "a measured one from the Crystallography Open Database", "space_group": "P1", "cell": {"a": 6.764, "b": 8.01, "c": 9.311, "alpha": 95.7, "beta": 106.77, "gamma": 92.5}, "sites": [["C", "1a", 0, 0, 0], ["C", "1a", 0.0007, 0.5166, 0.1298], ["C", "1a", 0.1324, 0.1984, 0.2918], ["C", "1a", 0.1868, 0.2653, 0.1559], ["C", "1a", 0.2008, 0.1018, 0.0496], ["C", "1a", 0.2335, 0.9229, 0.4001], ["C", "1a", 0.2433, 0.6803, 0.8022], ["C", "1a", 0.2806, 0.336, 0.5296], ["C", "1a", 0.3116, 0.0963, 0.3731], ["C", "1a", 0.3373, 0.4568, 0.6533], ["C", "1a", 0.3817, 0.9984, 0.1301], ["C", "1a", 0.4005, 0.3532, 0.2061], ["C", "1a", 0.4073, 0.2096, 0.5156], ["C", "1a", 0.4122, 0.8217, 0.4769], ["C", "1a", 0.4808, 0.0845, 0.2916], ["C", "1a", 0.5357, 0.4534, 0.7518], ["C", "1a", 0.5501, 0.2621, 0.2752], ["C", "1a", 0.61, 0.2107, 0.6058], ["C", "1a", 0.653, 0.9904, 0.3918], ["C", "1a", 0.6728, 0.3362, 0.7264], ["C", "1a", 0.7308, 0.7089, 0.4612], ["C", "1a", 0.7526, 0.0942, 0.5507], ["H", "1a", 0.0122, 0.1336, 0.2401], ["H", "1a", 0.1231, 0.7376, 0.8066], ["H", "1a", 0.1246, 0.5603, 0.2074], ["H", "1a", 0.1464, 0.956, 0.4812], ["H", "1a", 0.1582, 0.8592, 0.3012], ["H", "1a", 0.2834, 0.6149, 0.8855], ["H", "1a", 0.3353, 0.9023, 0.1605], ["H", "1a", 0.3548, 0.7613, 0.8075], ["H", "1a", 0.3574, 0.6886, 0.4606], ["H", "1a", 0.4428, 0.4728, 0.2005], ["H", "1a", 0.4775, 0.8545, 0.6006], ["H", "1a", 0.5029, 0.9999, 0.1012], ["H", "1a", 0.5826, 0.5333, 0.8407], ["H", "1a", 0.6644, 0.5941, 0.4612], ["H", "1a", 0.7005, 0.3012, 0.3205], ["H", "1a", 0.7605, 0.9764, 0.3401], ["H", "1a", 0.7909, 0.0133, 0.6205], ["H", "1a", 0.8073, 0.351, 0.8207], ["H", "1a", 0.8111, 0.704, 0.3812], ["H", "1a", 0.8187, 0.7676, 0.5809], ["H", "1a", 0.8588, 0.1691, 0.5404], ["H", "1a", 0.8871, 0.511, 0.172], ["H", "1a", 0.9714, 0.589, 0.0513], ["O", "1a", 0.0287, 0.3529, 0.0687], ["O", "1a", 0.1098, 0.332, 0.4036], ["O", "1a", 0.1974, 0.5732, 0.6654], ["N", "1a", 0.5684, 0.8187, 0.3963], ["N", "1a", 0.8517, 0.9176, 0.9666], ["Cl", "1a", 0.2415, 0.1663, 0.8797]]}}, "values": {"formation_energy_eV_per_atom": -0.097, "energy_above_hull_meV_per_atom": 267, "cohesive_energy_eV_per_atom": 4.86, "band_gap_eV": 3.12, "gap_is_direct": false, "least_direct_gap_eV": 3.17, "density_g_per_cm3": 1.48, "volume_Å3_per_atom": 8.76, "magnetic_order": "none", "covalent_groups_of_non_metals_per_formula_unit": {"C22H23ClN2O3": 1}, "dimensions_of_bonding": 0, "is_polar": true, "nearest_neighbours_Å": {"C–H": 1.08, "C–N": 1.16, "C–C": 1.33, "C–O": 1.36, "C–Cl": 1.81}, "neighbours": {"C1": "1 N at 1.16 Å and 1 C at 1.46 Å (N–C–C 178°)", "C2 and C7": "3 H at 1.09 to 1.10 Å and 1 O at 1.42 Å", "C3": "1 H at 1.09 Å, 1 O at 1.46 Å and 2 C at 1.53 and 1.55 Å", "C4": "1 O at 1.40 Å and 3 C (1 at 1.50, 1 at 1.55 and 1 at 1.59 Å)", "C5": "3 C (1 at 1.46, 1 at 1.56 and 1 at 1.59 Å) and 1 Cl at 1.81 Å", "C6, C11 and C22": "2 H at 1.09 to 1.10 Å (105 to 108° apart) and 2 C at 1.51 to 1.57 Å (C–C–C 108 to 115°)", "C8 and C10": "2 C at 1.37 to 1.40 Å and 1 O at 1.36 to 1.38 Å", "C9 and C15": "4 C at 1.49 to 1.55 Å", "C12 and C17": "1 H at 1.08 Å and 2 C (1 at 1.33 and 1 at 1.50 to 1.51 Å) (C–C–C 115°)", "C13 and C18": "3 C at 1.37 to 1.51 Å", "C14": "2 H at 1.09 and 1.11 Å (107° apart), 1 N at 1.46 Å and 1 C at 1.52 Å (N–C–C 111°)", "C16 and C20": "1 H at 1.08 Å and 2 C at 1.40 Å (C–C–C 121 to 122°)", "C19": "1 H at 1.09 Å, 1 N at 1.47 Å and 2 C at 1.54 and 1.57 Å", "C21": "3 H (2 at 1.09 and 1 at 1.10 Å) and 1 N at 1.45 Å", "H1, H2, H3, H4, H5, H6, H7, H8, H9, H10, H11, H12, H13, H14, H15, H16, H17, H18, H19, H20, H21, H22 and H23": "1 C at 1.08 to 1.11 Å", "O1, O2 and O3": "2 C at 1.36 to 1.46 Å (107 to 117° apart)", "N1": "3 C (1 at 1.45, 1 at 1.46 and 1 at 1.47 Å)", "N2": "1 C at 1.16 Å", "Cl": "1 C at 1.81 Å"}, "lowest_mixture_of_other_formulas": [{"formula": "C", "share_of_atoms": 0.382}, {"formula": "CH4", "space_group": "I-43m", "share_of_atoms": 0.245, "formation_energy_eV_per_atom": -0.258, "structure_is_from": "the Materials Project"}, {"formula": "NH3·H2O", "space_group": "Pbca", "share_of_atoms": 0.137, "formation_energy_eV_per_atom": -0.675}, {"formula": "H2O", "space_group": "R-3", "share_of_atoms": 0.118, "formation_energy_eV_per_atom": -1.067, "structure_is_from": "the Materials Project"}, {"formula": "NH4Cl", "space_group": "P-43m", "share_of_atoms": 0.118, "formation_energy_eV_per_atom": -0.706, "structure_is_from": "the Materials Project"}], "energy_above_that_mixture_meV_per_atom": 267}, "measured": ["Measured at an unlisted temperature: a = 6.764 Å, b = 8.010 Å, c = 9.311 Å, α = 95.70°, β = 106.77° and γ = 92.50° (Schollmeyer et al., Acta Crystallographica C, 1995; COD 2003296). The relaxed volume is 6.8% smaller. In the measured cell, the relaxed fractional coordinates put every atom but H within 0.16 Å of its measured place, and every H within 0.42 Å. A measured place of H is often rough, above all where it was found with X-rays, which hardly see H and put it too near the atom that it is bonded to. One C atom's nearest N in the measured crystal lies at 1.12 Å, and in the relaxed one those two lie 1.16 Å apart. Either the calculation or the measurement may be at fault, since published coordinates are often much less sure than the cell."], "notes_on_the_results": {"notes": ["DFT reaches this structure both by itself and after a learned potential has taken the relaxation's first steps. No distortion of lower symmetry was looked for, except any that an order of spins or orbitals brings, so the crystal may be unstable against one.", "Its volume ends 7% smaller than in the measured structure from which it began. The calculation leaves out thermal and zero-point expansion.", "The strongest bonds, judged by their lengths, form separate C₂₂H₂₃O₃N₂Cl groups, and the shortest contact between those is H–H at 2.13 Å. Between atoms other than H it is C–O at 3.19 Å.", "No moments survive from a start with parallel spins.", "The band gap is indirect, from the zone-boundary point k = (0, 0.5, −0.5) to the zone-boundary point k = (0.5, 0, 0). The least direct gap lies at the zone-boundary point k = (−0.5, 0.5, 0.5). Here k is in the reciprocal axes of the conventional cell."]}, "run_times": {"relaxation_and_ground_state": ["The learned potential PET-MAD, first guess at the structure, which DFT may not use (51 atoms): 72 s on 4 vCPUs (AMD EPYC).", "r²SCAN+rVV10 single point, 2 runs (51 atoms, 24 k-points, spin-polarised): 17 to 19 s each on 16 vCPUs (AMD EPYC).", "r²SCAN+rVV10 relaxation, 4 runs (51 atoms): from 23 s (18 k-points, 10 steps) to 36 s (24 k-points, 12 steps) on 16 vCPUs (AMD EPYC), summing to 2.0 min.", "r²SCAN+rVV10 single point with band energies, 2 runs (51 atoms, 24 k-points): 26 s (bands at 66 k-points) and 35 s (bands at 105 k-points) on 16 vCPUs (AMD EPYC).", "Together these used 62 vCPU-minutes."]}}